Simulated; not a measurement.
{"formula": "Mo5CrGa2", "space_group": "P-4m2", "property": "magnetic ground state among collinear orders", "method": {"name": "r²SCAN", "program": "dft", "known_error": "On metals of V to Ni other than oxides and halides in our tests, it told rightly whether a magnet has a net moment or is an antiferromagnet in 82 of 96, made strong magnets' net moments 14% too large on average, and gave moments to 13 of 22 that have no magnetic order. Its competing phases and elements may have used any of our builds. Put on one zero, their energies agreed within 0.13 meV per atom in nine of ten, but about one magnetic run in fifty ended in another state."}, "notes": ["The moments are spins alone, and a site's is that within a sphere whose radius is about 0.4 of its atom's shortest bond.", "A label such as Mo1 counts that element's sites, in the structure's order.", "The polarisation is averaged over about 0.1 eV.", "Moments that are too large can reverse the polarisation's sign, as they do in iron.", "r²SCAN puts the magnetic metals Cr, Fe and Co too low in energy beside many of their compounds, so one that has been made can seem unstable, most of all where that element is among its competing phases.", "In our tests r²SCAN made most magnetic metals' net moments too large, a few by over half. A weak moment can be several times too large, and even a large one may not be real."], "caution": "Some of these results are doubtful; see the notes after them.", "structure": {"cell": {"a": 4.918, "c": 4.862}, "sites": [["Mo", "1a", 0, 0, 0], ["Mo", "4k", 0.2487, 0.5, 0.2462], ["Cr", "1d", 0, 0, 0.5], ["Ga", "2g", 0, 0.5, 0.7414]], "relaxed_in": "r²SCAN", "starting_structure": "a calculated one from the Open Quantum Materials Database"}, "values": {"magnetic_order": "ferromagnetic", "kind_of_order_is_decided_in_this_method": true, "net_moment_μB_per_formula_unit": 0.81, "magnetisation_T": 0.081, "site_moments_μB": {"Mo1": -0.35, "Mo2": -0.07, "Cr": 1.63}, "spin_polarisation_at_fermi_level_percent": 19, "list_of_orders": [{"order": "parallel spins", "energy_meV_per_magnetic_atom": 0}, {"order": "spins opposed in none of the Cr–Cr pairs at 4.86 Å and all at 4.92 Å", "energy_meV_per_magnetic_atom": 9.3}, {"order": "spins opposed in none of the Cr–Cr pairs at 4.86 Å and 1/4 at 4.92 Å", "energy_meV_per_magnetic_atom": 10.7}, {"order": "spins opposed in none of the Cr–Cr pairs at 4.86 Å and half at 4.92 Å", "energy_meV_per_magnetic_atom": 21}, {"order": "spins opposed in all of the Cr–Cr pairs at 4.86 Å and half at 4.92 Å (1.2 μB on Cr)", "energy_meV_per_magnetic_atom": 56}]}, "ground_state": {"method": "r²SCAN", "program": "dft", "energy_above_hull_meV_per_atom": 59}, "notes_on_the_results": {"notes": ["By their coarse meshes of k-points, the list's energies can be several meV off.", "The opposed moments on Mo are too small to count in the order's name, and over 0.5 μB they would make it ferrimagnetic.", "This is the lowest state found from 13 collinear starts. The list's distances and energies, per Cr, are from rougher runs with fewer k-points, on the structure relaxed from parallel spins. With the full k-points, and relaxed only where that promised a gain, the best other state lies 10.4 meV per Cr higher. The list leaves out further states, from +58 up."]}}